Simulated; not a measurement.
{"formula": "TiCoRh4Zn2", "space_group": "P4/mmm", "property": "altermagnetism and spin splitting", "method": {"name": "r²SCAN", "program": "dft", "known_error": "Its classing of a given order agreed with a second analysis for all 137 antiferromagnets in our tests, so it is as sure as the calculated order and structure."}, "notes": ["The remaining notes are on the crystal's structure and ground state.", "r²SCAN puts the magnetic metals Cr, Fe and Co too low in energy beside many of their compounds, so one that has been made can seem unstable, most of all where that element is among its competing phases.", "r²SCAN can give a metal moments that are too large, or that the real one lacks, and can choose the wrong order."], "structure": {"cell": {"a": 4.239, "c": 6.005}, "sites": [["Ti", "1a", 0, 0, 0], ["Co", "1d", 0.5, 0.5, 0.5], ["Rh", "4i", 0, 0.5, 0.2544], ["Zn", "1b", 0, 0, 0.5], ["Zn", "1c", 0.5, 0.5, 0]], "relaxed_in": "r²SCAN", "starting_structure": "a calculated one from the Open Quantum Materials Database"}, "values": {"is_altermagnet": false, "largest_spin_moment_within_a_sphere_μB": 2.44}, "ground_state": {"method": "r²SCAN", "program": "dft", "energy_above_hull_meV_per_atom": 38, "magnetic_order": "antiferromagnetic"}, "notes_on_the_results": {"notes": ["In the calculated order, spins are parallel out to 4.24 Å, and opposed in 1/3 of the Co–Co pairs at 6.00 Å and in all at 7.35 Å. The real crystal's pattern can be another.", "It isn't an altermagnet, since a translation takes one spin's atoms to the other's, which makes the two spins' bands the same at every k-point. None of the orders that were searched is one."]}}